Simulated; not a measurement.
{"formula": "Sc4C2O", "space_group": "R-3m", "property": "plasma frequency and Fermi velocity", "method": {"name": "r²SCAN", "program": "The DFT code and BoltzTraP2 26.3.1", "known_error": "In our tests on 28 metals, its plasma frequencies missed the measured ones by 13% in the median and were mostly too high, most of all in the magnets Fe and FeSn, at 1.7 and 2.6 times the measured."}, "notes": ["BoltzTraP2 interpolated the bands from 515 irreducible k-points. The sums over the Fermi surface are at 300 K, without spin–orbit coupling. The plasma frequency is Drude's, unscreened. All electrons are taken to have one mean free path λ, which isn't calculated. Correlations that make electrons heavier are left out."], "values": {"plasma_frequency_eV": 2.71, "rms_fermi_velocity_1e5_m_per_s": 3.59, "resistivity_times_mean_free_path_1e-16_ohm_m2": 24.5, "lowest_plasma_frequency_eV": 0.85, "highest_plasma_frequency_eV": 3.27, "resistivity_times_mean_free_path_along_best_axis_1e-16_ohm_m2": 16.9, "resistivity_times_mean_free_path_along_worst_axis_1e-16_ohm_m2": 259}, "structure": {"cell": {"a": 3.275, "c": 32.871}, "sites": [["Sc", "6c", 0, 0, 0.1164], ["Sc", "6c", 0, 0, 0.2926], ["C", "6c", 0, 0, 0.4138], ["O", "3a", 0, 0, 0]], "relaxed_in": "r²SCAN", "starting_structure": "a calculated one from the Alexandria database"}, "ground_state": {"method": "r²SCAN", "program": "dft", "energy_above_hull_meV_per_atom": 24, "magnetic_order": "none"}, "notes_on_the_results": {"notes": ["The plasma frequency is 3.27 eV in the ab plane and 0.85 along c, with a root mean square of 2.71. On their own k-mesh, these sums have 0.32 states per eV and atom at the Fermi level.", "The resistivity times λ is 16.9 × 10⁻¹⁶ Ω m² in the ab plane and 259 along c, with a harmonic mean of 24.5."]}, "run_times": {"this_property": ["r²SCAN single point with band energies, 2 runs (7 atoms, 432 k-points): 10 s (bands at 88 k-points) and 11 s (bands at 198 k-points) on 4 vCPUs (AMD EPYC).", "r²SCAN single point with band energies, 3 runs (7 atoms, 432 k-points): from 6 s (bands at 515 k-points) to 9 s (bands at 320 k-points) on 16 vCPUs (AMD EPYC), summing to 23 s.", "BoltzTraP2, band interpolation and Boltzmann transport, 3 runs (7 atoms, 3 bands): from 3 s (88 irreducible k-points) to 5 s (515 irreducible k-points) on 4 vCPUs (AMD EPYC), summing to 12 s.", "Together these used 8.3 vCPU-minutes."]}}